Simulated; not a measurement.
{"formula": "RbCuO", "space_group": "I4/mmm", "property": "electric field gradients and quadrupole couplings", "method": {"name": "r²SCAN", "program": "dft", "known_error": "In our tests on 74 crystals, 83 quadrupole couplings of various elements lay typically 10% from the measured ones, and within 25% four times in five, though small ones can be far off."}, "notes": ["The gradients are for atoms at rest. Vzz is the tensor's principal value of largest size. A coupling is the size of eQVzz/h, for the isotope's tabulated quadrupole moment Q (Stone, IAEA, INDC(NDS)-0833, 2021).", "The remaining notes are on the crystal's structure and ground state.", "r²SCAN puts Cu's and Ag's filled d levels too high, so such a compound's gap is typically 0.8 to 1.5 eV too narrow, and can close."], "structure": {"cell": {"a": 9.477, "c": 5.822}, "sites": [["Rb", "8i", 0.3047, 0, 0], ["Cu", "8h", 0.3645, 0.3645, 0], ["O", "8j", 0.2286, 0.5, 0]], "relaxed_in": "r²SCAN", "starting_structure": "a calculated one from the Materials Project"}, "values": {"sites": {"Rb": {"Vzz_1e21_V_per_m2": 6.44, "asymmetry": 0.8, "isotope": "87Rb", "quadrupole_coupling_size_MHz": 20.8, "highest_NQR_line_MHz": 11.4}, "Cu": {"Vzz_1e21_V_per_m2": -9.22, "asymmetry": 0.08, "Vzz_axis": "at right angles to c (towards a neighbouring O)", "isotope": "63Cu", "quadrupole_coupling_size_MHz": 49.1, "highest_NQR_line_MHz": 24.6}, "O": {"Vzz_1e21_V_per_m2": -5.83, "asymmetry": 0.14, "isotope": "17O", "quadrupole_coupling_size_MHz": 3.61, "highest_NQR_line_MHz": 1.08}}}, "ground_state": {"method": "r²SCAN", "program": "dft", "energy_above_hull_meV_per_atom": 0, "magnetic_order": "none"}, "notes_on_the_results": {"notes": ["Among the atoms of Cu, Vzz lies along 2 different directions.", "By Löwdin's projections, Cu's d orbitals hold 9.63 electrons, and dxy + dx²−y² − (dxz + dyz)/2 − dz² is +0.34, with z along the axis of Vzz. These counts move charge from anions to cations, so they compare only between sites with like neighbours, and to about 0.03 electron. A positive imbalance makes Vzz more positive, but uneven p orbitals, which aren't counted, often outweigh it.", "The remaining notes are on the crystal's structure and ground state.", "The crystal's relaxation began in space group I-4m2 with 12 atoms in the primitive cell, and ended within 0.03 Å of the higher symmetry of space group I4/mmm."]}, "run_times": {"this_property": ["r²SCAN single point with electric field gradients (12 atoms, 160 k-points): 16 s on 4 vCPUs (AMD EPYC).", "r²SCAN single point (12 atoms, 160 k-points): 24 s on 4 vCPUs (AMD EPYC).", "Together these used 2.7 vCPU-minutes."]}}